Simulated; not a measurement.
{"formula": "KLaPuCl6", "space_group": "P-31c", "property": "orbital make-up of the electronic states", "method": {"name": "r²SCAN+U (U = 1 eV on Pu), with Löwdin's projections of the states", "program": "dft", "known_error": "We haven't tested it with a U on an f shell, and without a U another choice of orbitals often changes a share by 10 to 60% of itself, and typically moves a centre by 0.1 eV, or by 0.3 for an early metal's d and 0.7 for a metal's p."}, "notes": ["The DFT code projects the states on free atoms' orbitals, made orthogonal by Löwdin's method, and our own script averages over energy, so counts and shares are approximate.", "A shell's centre is the mean energy of the middle 80% of its filled states, over all its element's atoms, and its marks are the means around their 10% and 90% points. Its count includes its share of the bonds, so a formally empty shell has one too.", "Energies are from the valence-band top, and states are counted down to −12 eV, or −17 for K 3p, La 5d, Pu 6d and Cl 3p. A shell may have gaps between its marks, so its centre is a mean and needn't be a level. Weight in a distant band can pull a mark far out, and the centre too.", "The U lowers the filled states of the shell that it acts on and raises the empty ones, so these figures depend on its size.", "In reality the 5f states of Pu are much changed by spin–orbit coupling and by correlation, which are left out, so their figures are only a rough guide.", "The shares of the highest filled and the lowest empty state are means over any states that are degenerate with them. Those within 0.3 eV can differ, since a flatter band nearby can outweigh that state.", "The rest of the states lies in shells that aren't named, such as most elements' outer s, or in no orbital, as between the atoms. Most metals' empty p shells aren't projected on, so their neighbours' counts and shares take in part of that weight.", "The d shells of La and Pu are wide enough to take in part of the neighbours' states, so their weight in the filled states can be too high.", "The f shell of La is empty in the free atom, so its count is mixed in from other states, and its weight in the filled states depends much on the projection.", "r²SCAN puts the empty f levels of La too low, so their share of the lowest empty states can be too high.", "The remaining notes are on the crystal's structure and ground state.", "The ground state's two gaps alone don't show whether spin–orbit coupling has inverted the bands.", "With spin–orbit coupling a gap in r²SCAN+U is usually too narrow, unless the bands are inverted, so it needn't be nearer the real one than the gap without.", "r²SCAN+U can choose the wrong magnetic order, or give one to a crystal that really has none."], "caution": "The crystal's structure or ground state is in some doubt; see the notes after the results.", "structure": {"cell": {"a": 7.444, "c": 12.929}, "sites": [["K", "2b", 0, 0, 0], ["La", "2c", "1/3", "2/3", 0.25], ["Pu", "2d", "2/3", "1/3", 0.25], ["Cl", "12i", 0.0054, 0.3618, 0.1318]], "relaxed_in": "r²SCAN+U (U = 1 eV on Pu)", "starting_structure": "a calculated one from the Alexandria database"}, "values": {"filled_shells": {"K 3p": {"electrons_per_atom": 5.9, "centre_eV": -15.54, "lower_mark_eV": -15.6, "upper_mark_eV": -15.5}, "La 5d": {"electrons_per_atom": 1.2, "centre_eV": -5.94, "lower_mark_eV": -6.3, "upper_mark_eV": -4.1}, "La 4f": {"electrons_per_atom": 0.2, "centre_eV": -4.52, "lower_mark_eV": -5.6, "upper_mark_eV": -0.2}, "Pu 6d": {"electrons_per_atom": 1.0, "centre_eV": -5.8, "lower_mark_eV": -6.3, "upper_mark_eV": -5.2}, "Pu 5f": {"electrons_per_atom": 5.9, "centre_eV": -0.36, "lower_mark_eV": -0.9, "upper_mark_eV": 0.0}, "Cl 3p": {"electrons_per_atom": 5.4, "centre_eV": -5.48, "lower_mark_eV": -6.2, "upper_mark_eV": -4.9}}, "shares_within_0.3_eV_of_the_valence_band_top_percent": {"Pu 5f": 95, "La 5d": 2, "Cl 3p": 1, "La 4f": 1, "the rest": 1}, "shares_within_0.3_eV_of_the_conduction_band_bottom_percent": {"La 4f": 95, "Pu 6d": 2, "Cl 3p": 1, "La 5d": 1, "Pu 5f": 1, "the rest": 1}, "shares_of_the_highest_filled_state_percent": {"Pu 5f": 95, "Cl 3p": 2, "La 4f": 1, "La 5d": 1, "the rest": 1}, "shares_of_the_lowest_empty_state_percent": {"La 4f": 93, "Pu 6d": 4, "Cl 3p": 1, "the rest": 1}, "other_spins_edge_below_the_valence_band_top_eV": 4.75, "other_spins_edge_above_the_conduction_band_bottom_eV": 0.08, "top_and_bottom_have_opposite_spins": false}, "ground_state": {"method": "r²SCAN+U", "program": "dft", "energy_above_hull_meV_per_atom": 51, "magnetic_order": "ferromagnetic", "kind_of_order_is_decided_in_this_method": false}, "notes_on_the_results": {"notes": ["The highest energy at which K 3p holds most of the states is −15.52 eV, and the next band begins 9.00 eV above that.", "The remaining notes are on the crystal's structure and ground state.", "The lowest calculated mixture of competing phases rests on the fitted energy of Pu, with which that metal's compounds can be off by 1 eV for each of its atoms. Alloys and other metal-rich compounds of Pu are left out in r²SCAN+U, and one of them might lower the mixture.", "The ground state's moments on plutonium are the spins alone, without the orbital moments that spin–orbit coupling brings. The real moments on plutonium, and their order, may be quite different, or they may vanish.", "The magnetic order is undecided, since the lowest states are too close to rank with confidence. The spins lie 7.4 Å or more apart and hardly couple, so they would be paramagnetic at all but the lowest temperatures.", "The electrons with a U may settle in several states, and this is the lowest that a search found in this cell."]}, "run_times": {"this_property": ["r²SCAN+U single point with density of states (18 atoms, 75 k-points, 405-point k-mesh for the density of states, spin-polarised): 2.6 min on 16 vCPUs (Intel Xeon)."]}}